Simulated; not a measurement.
{"formula": "NaPuSnCl6", "space_group": "P-31c", "property": "refractive index and optical absorption", "method": {"name": "r²SCAN+rVV10 by independent particles, moved to HSE06's gap, without excitons, local fields, phonons or spin–orbit coupling", "program": "dft", "known_error": "We have no test on magnets, and in our tests on 54 other crystals with direct gaps over 1.2 eV, it missed the refractive index measured below the gap by 3% on average."}, "notes": ["Spin–orbit coupling, which is left out, splits a partly filled f shell, and may change the gap and this spectrum markedly.", "The onsets share the error of HSE06's gap. We have no test on such magnets, and in our tests on four magnetic dioxides of actinides HSE06 missed the measured gap by 0.3 eV on average.", "The remaining notes are on the crystal's structure and ground state.", "A partly filled 5f shell has several states in r²SCAN, and a calculation can end in one that is up to 0.1 eV per atom above the lowest, with another gap and another ranking of the magnetic orders.", "r²SCAN puts the filled 5f levels of plutonium too high and the empty ones too low, so the real gap may be much wider than r²SCAN's, as it was by 1.5 to 2 eV in our tests of three dioxides.", "With spin–orbit coupling a gap in r²SCAN+rVV10 is usually too narrow, so it needn't be nearer the real one than the gap without.", "r²SCAN+rVV10 can choose the wrong magnetic order, or give one to a crystal that really has none."], "caution": "Some of these results are doubtful; see the notes after them.", "structure": {"cell": {"a": 6.975, "c": 12.109}, "sites": [["Na", "2c", "1/3", "2/3", 0.25], ["Pu", "2d", "2/3", "1/3", 0.25], ["Sn", "2b", 0, 0, 0], ["Cl", "12i", 0.0033, 0.345, 0.626]], "relaxed_in": "r²SCAN+rVV10", "starting_structure": "a calculated one from the Alexandria database"}, "values": {"refractive_index_at_long_wavelengths": 1.81, "electronic_permittivity": 3.28, "refractive_index_at_589_nm": 1.85, "refractive_index_at_589_nm_by_polarisation": {"across c": 1.86, "along c": 1.83}, "birefringence_at_long_wavelengths": 0.026, "birefringence_at_589_nm": 0.027, "abbe_number": 30, "onset_of_direct_absorption_at_1_per_μm_eV": 3.48, "onset_above_band_gap_eV": 0.21, "onset_of_direct_absorption_at_10_per_μm_eV": 5.35, "direct_absorption_at_589_nm_per_μm": 0, "efficiency_of_an_ideal_solar_cell_0.5_μm_thick_by_direct_absorption_percent": 1.0}, "ground_state": {"method": "r²SCAN+rVV10", "program": "dft", "energy_above_hull_meV_per_atom": 63, "magnetic_order": "ferromagnetic", "kind_of_order_is_decided_in_this_method": false}, "notes_on_the_results": {"notes": ["Every transition is moved up by 2.19 eV, which makes the least direct gap 3.27 eV, as in HSE06. That is also its band gap.", "The transition across r²SCAN+rVV10's least direct gap, at M, is forbidden or nearly so: its Kane energy 2|p|²/m is under 0.01 eV. No transition at that point up to 3.0 eV higher has a mean Kane energy of 1 eV.", "Some polarisation reaches 1 per μm at 3.44 eV, and at 3.52 eV all of them do, a spread of 0.08 eV. By axis, it is first reached at 3.46 eV across c and 3.52 eV along c.", "Up to 10 eV, the mean ε₂, smoothed by 0.1 eV, has peaks of 0.16 at 3.6 eV, 4.9 at 6.7 eV and 4.8 at 8.6 eV.", "The shift exceeds the gap that it corrects, so the strength of the absorption near the edge is uncertain. Where that absorption is strong, the index is uncertain too, even at long wavelengths. In a magnet one shift for all transitions is crude, and those within an ion's own shell, which colour many such crystals, are missing. Its magnetic order, with its orbitals, has less symmetry than the given structure, and so adds to any difference between polarisations. Domains, or warmth, would average that part out. With Pu, spin–orbit coupling could lower the edge by anything from almost nothing to about 1.2 eV, and no value from this spectrum is corrected for that. If p, d or f levels of Pu form a band edge, spin–orbit coupling mixes them, which can brighten a weak or forbidden transition, though not one that parity forbids, and can shrink the spread between polarisations. r²SCAN+rVV10 misplaces the f levels of Pu, so the transitions from or to them are unreliable.", "The order of its spins splits polarisations that the given structure makes alike, so the spread of the onsets is unsure, and the birefringence may owe something to that order.", "The remaining notes are on the crystal's structure and ground state.", "The ground state's moments on plutonium are the spins alone, without the orbital moments that spin–orbit coupling brings. The real moments on plutonium, and their order, may be quite different, or they may vanish.", "The magnetic order is undecided, since the lowest states are too close to rank with confidence.", "A distortion to a lower symmetry strains the crystal by up to 0.6% and shifts atoms by up to 0.01 Å, which is averaged out in the structure that is given."]}, "run_times": {"this_property": ["HSE06 single point with band energies (18 atoms, 18 k-points, bands at 6 k-points, spin-polarised): 5.6 min on 16 vCPUs (AMD EPYC).", "HSE06 single point with band energies (18 atoms, 18 k-points, bands at 6 k-points, spin-polarised): 6.2 min on 32 vCPUs (Intel Xeon).", "PBEsol+U single point, 2 runs (18 atoms, 9 k-points, spin-polarised): 30 to 46 s each on 4 vCPUs (Intel Xeon).", "PBEsol+U search for the lowest filling of the orbitals (18 atoms, 9 k-points, spin-polarised, light settings): 2.5 min on 4 vCPUs (Intel Xeon).", "r²SCAN+rVV10 single point with independent-particle optics, 2 runs (18 atoms, 75 k-points, spin-polarised): 2.7 min (1 k-point for the optics, 52 empty bands) and 7.9 min (115 empty bands, k·p interpolation between the k-points) on 16 vCPUs.", "Together these used 7.9 vCPU-hours."]}}